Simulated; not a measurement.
{"formula": "IrSCl", "space_group": "P3m1", "property": "band gap", "method": {"name": "HSE06, without phonons or spin–orbit coupling, but for the values that name the coupling", "program": "dft", "known_error": "We have no test on such crystals, and in our tests on nine compounds of Pd, Pt or Ir without moments, none an oxide, fluoride or chloride, HSE06 missed the measured gap by 0.3 eV on average, either way."}, "notes": ["If this gap lies between the filled and the empty d levels of Ir, excitations within that shell can absorb light far below it.", "HSE06's band edges were sought on its k-mesh, at points where the ground state's bands lie at or near their edges, and where its own levels pointed to a narrower gap. So a place that symmetry doesn't fix is usually taken from those bands, and is only rough.", "The change that spin–orbit coupling makes to the gap is from HSE06 made self-consistent with it.", "Coordinates of k are in the reciprocal axes of the conventional cell."], "structure": {"cell": {"a": 3.432, "c": 5.72}, "sites": [["Ir", "1a", 0, 0, 0], ["S", "1b", "1/3", "2/3", 0.2011], ["Cl", "1c", "2/3", "1/3", 0.7265]], "relaxed_in": "r²SCAN+rVV10", "starting_structure": "a calculated one from the Alexandria database"}, "values": {"band_gap_eV": 2.68, "gap_type": "indirect", "valence_top_at": "near k = (0.03, 0.17, 0.39)", "conduction_bottom_at": "K", "least_direct_gap_eV": 2.87, "least_direct_gap_at": "near k = (0, 0.24, 0.35)", "band_gap_with_spin_orbit_eV": 2.2, "least_direct_gap_with_spin_orbit_eV": 2.34}, "ground_state": {"method": "r²SCAN+rVV10", "program": "dft", "energy_above_hull_meV_per_atom": 47, "band_gap_eV": 1.76, "band_gap_with_spin_orbit_eV": 1.36, "magnetic_order": "none"}, "notes_on_the_results": {"notes": ["The remaining notes are on the crystal's structure and ground state.", "The crystal's relaxation began in space group Cm with 3 atoms in the primitive cell, and ended within 0.03 Å of the higher symmetry of space group P3m1."]}, "run_times": {"this_property": ["HSE06 single point with band energies, 2 runs (3 atoms): 8 s (64 k-points, bands at 4 k-points) and 19 s (180 k-points, bands at 9 k-points) on 16 vCPUs (Intel Xeon).", "HSE06+SOC single point with band energies (3 atoms, 64 k-points, bands at 4 k-points): 43 s on 16 vCPUs (Intel Xeon).", "Together these used 19 vCPU-minutes."]}}